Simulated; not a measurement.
{"reaction": "[Bi(NH₃)₄(H₂O)₄]³⁺ + NH₃ ⇌ [Bi(NH₃)₅(H₂O)₃]³⁺ + H₂O", "what": "Binding of NH₃, to give Bi(III) with 5 × ammonia, at a net charge of +3", "ligand": {"name": "ammonia", "as_a_neutral_molecule": "NH₃", "SMILES_without_its_movable_protons,_and_with_its_donors_numbered": "[NH3:1]"}, "about": "An equilibrium in water at 25 °C and infinite dilution, of the sort that decides what wet etches, cleans and polishes dissolve and keep in solution. A complex here has one central atom, and is given in its lowest form found, with whatever number of bound waters that has. Ions and ligands are crossed to fill series, so many of these species would really precipitate, polymerise or react further, or form too slowly to be seen, and none of that is considered.", "series": ["Binding of NH₃, to give M(III) with 5 × ammonia, at a net charge of +3", "Binding of L, with a charge of 0, to give Bi(III) with 5 × L, at a net charge of +3", "Binding of NH₃, to give Bi(III) with n × ammonia, at a net charge of +3"], "method": {"solvent": "There are two models of the water, both inside a continuum. The fuller one gives each solute 12 explicit outer waters, beyond any that are bound to its centre. The other has no outer waters. The continuum has no hydrogen bonds, and hydrates small or highly charged ions too weakly, so without outer waters a reaction that neutralises charge is often too favourable by many powers of ten.", "structures": "The learned potential OrbMol-v2, with a cheap continuum and corrections from DFT, searched the number of bound waters, the donors, the protons' places, the shape and the conformation. The lowest forms were then relaxed in B3LYP-D4 by PySCF, in C-PCM water with SMD's radii, with def2-SVP on H to F, def2-TZVP on heavier atoms (less the main groups' f functions), and diffuse functions on N, chalcogens and halogens. They were ranked by their free energy in ωB97M-V, the main method, less 8 kJ/mol for each bound water, which is our estimate of its gain from outer waters. The lowest was given outer waters, as were any close second and any likely form with one or two more bound waters, which may last only among outer ones. The lowest of those was then taken, by that method and the potential's vibrations, or by DFT's own where those were in doubt. It's used in every method. The model with no outer waters uses the form from which that cluster was begun, which needn't be its own lowest. Except under its clusters, a species is described below as it is with no outer waters.", "outer_waters": "The learned potential searched about 250 arrangements of the outer waters on that form, and B3LYP-D4 relaxed the whole of the likeliest cluster in which the solute keeps its protons and ligands. Its vibrations are from one-sided differences of DFT's forces, less the potential's estimate of their anharmonic error. A solute X has the chemical potential of X(H₂O)₁₂, less that of (H₂O)₁₂ at a twelfth of the liquid's concentration. One minimum so stands for the liquid's many arrangements. Bound waters may come off as it relaxes, which leaves more than 12 outer ones, and those further ones are subtracted at water's own chemical potential. The solute's conformation isn't searched again among the waters, so it may keep an inner hydrogen bond that they would really open. A free ligand, or an ion with only water's ligands, usually has the mean of two or three independent searches. Any CCSD(T) value with outer waters is ωB97M-V's, plus what CCSD(T) changes in the reaction without them, in which each proton is for this counted as H₃O⁺ less H₂O. There is none if a species has another form among the waters.", "free_energies": "All methods share the terms for nuclear motion: a rigid rotor with B3LYP-D4's unscaled harmonic vibrations, from differences of its forces, with Grimme's free-rotor entropy for modes under about 100 cm⁻¹. Small imaginary wavenumbers, which waters' nearly free turns often give, count as real. The terms include the spin's multiplicity and the symmetry number, which for a complex and its clusters is that of its donors on the nearest ideal polyhedron, halved if it's chiral and its ligand isn't. A linear complex has the whole molecule's, if that is larger. Other forms, conformers and orbital degeneracy aren't counted. Solutes are at 1 mol/L, and water is the pure liquid.", "energies": "Final energies are single points by PySCF, in the def2-TZVPD basis with density fitting, in SMD's continuum of water at 25 °C, with SMD18's radii for Br and I and at least 2 Å for each metal. Elements past Kr have def2's scalar-relativistic core potentials, and there is no other relativity, no spin–orbit coupling and no counterpoise correction. The second continuum is C-PCM, with 1.2 times the van der Waals radii (1.32 Å for H, and at least 2.4 Å for metals) and no surface tensions. The values in a vacuum are on the same structures. There most ions with two or more negative charges don't bind their last electrons, which only the basis holds in. CCSD(T) is a composite estimate of its basis limit in a vacuum, with ωB97M-V's solvation energy added: Hartree–Fock in quadruple zeta, MP2's correlation extrapolated from triple and quadruple zeta (both by PySCF), and Psi4's DLPNO-CCSD(T) less its local MP2 in triple zeta, with its normal cut-offs, but for a tight one on pairs and looser ones on triples. The bases are jun-cc-pV(n+d)Z for H, B to F and Al to Cl, cc-pwCVnZ for the d block, and aug-cc-pwCVnZ less its highest diffuse shell for the heavier p block, with core potentials from Cu on. The d block's outer cores and the heavier p block's d shells are correlated, and other cores are frozen. On 14 small reactions of ours, the local approximation was 0.014 eV (0.6% of their mean size) from canonical CCSD(T) on average, and at most 0.04 eV (3%), and bound every complex a little too weakly.", "water": "With outer waters, a water molecule's chemical potential is the step from (H₂O)₁₂ to (H₂O)₁₃, by the means of about 16 searches of each. Without them, it's that of one molecule in the continuum, at 55.34 mol/L.", "properties": "Charges, spins and Wiberg's bond orders are of ωB97M-V's orbitals in SMD, in intrinsic atomic orbitals that are built on the free atoms' Hartree–Fock orbitals. The frontier levels are that calculation's too, where the lowest empty one is often a diffuse state, and the dipole is about the centre of mass.", "tests": "Of 464 species that were searched again with twice the starts, 13 came out over 14 kJ/mol lower with outer waters, which is 2.5 powers of ten in a constant, and 13 as much higher. The largest fall was 25 kJ/mol. Of 925 searches of outer waters on ions that had several, 1 ended over 25 kJ/mol above their middle one, or the lower of two. Such a stray is left out, but wouldn't be noticed in a complex with a ligand, which nearly always has only one. In 189 reactions with no outer waters, ωB97M-V/def2-QZVPPD was 2.9 kJ/mol from the main method on average (4.2% of their free energies' mean size). In 189 reactions with no outer waters, ωB97M-V by Psi4 was 0.9 kJ/mol from the main method on average (1.3% of their free energies' mean size).", "runs": "The runs below include those on rival forms, whose warnings needn't apply to the forms that are used."}, "results": [{"model": "with 12 outer waters", "equation": "[Bi(NH₃)₄(H₂O)₄]³⁺ + NH₃ ⇌ [Bi(NH₃)₅(H₂O)₃]³⁺ + H₂O", "known_error": "Against 553 binding constants that were measured, or follow from measured constants, ωB97M-V's values with 12 outer waters were 2.5 powers of ten off on average (50% of their mean size), with a mean error of +1.8. The other methods' average misses were: PBE0-D3(BJ) 3.3, r²SCAN-D4 2.9, CCSD(T) 2.5 (on 131). Between like-charged cases that differ only in the ion or the ligand, the 2741 changes were off by 67% of their measured mean size, and 92% of the 1754 of a power of ten or more had the right sign. Within one oxidation state, the 2708 changes were off by 67% of their measured mean size, and 92% of the 1736 of a power of ten or more had the right sign. The check of ωB97M-V, whose marks were 2 powers of ten, 50% and 85%, was missed. For the 270 with a ligand that we class, like this one, as binding by one donor, the mean error was +0.3, with a standard deviation of 1.9. For the 3 with this ion, the mean error was +3.4. For the 23 with this ligand, the mean error was +1.3, with a standard deviation of 1.1. Too few have this case's charges to give an error for those.", "scatter": "Independent searches of one solute's outer waters scatter by about 6 kJ/mol, which here is a standard deviation of about 1.5 in the value.", "log₁₀ K of binding": {"ωB97M-V": -0.4, "PBE0-D3(BJ)": -0.2, "r²SCAN-D4": -0.4}, "agreement": "The 3 methods agree in sign, and span 0.2. They share the structures and the model of the water, whose errors aren't in that spread."}, {"model": "with no outer waters", "equation": "[Bi(NH₃)₄(H₂O)₄]³⁺ + NH₃ ⇌ [Bi(NH₃)₅(H₂O)₂]³⁺ + 2 H₂O", "known_error": "Against 553 binding constants that were measured, or follow from measured constants, ωB97M-V's values with no outer waters were 9.3 powers of ten off on average (185% of their mean size), with a mean error of +9.3. The other methods' average misses were: PBE0-D3(BJ) 10.0, r²SCAN-D4 10.1, LC-ωPBE-D3(BJ) 10.4, CCSD(T) 9.1 (on 188). Between like-charged cases that differ only in the ion or the ligand, the 2741 changes were off by 121% of their measured mean size, and 93% of the 1754 of a power of ten or more had the right sign. Within one oxidation state, the 2708 changes were off by 120% of their measured mean size, and 93% of the 1736 of a power of ten or more had the right sign. The check of ωB97M-V, whose marks were 2 powers of ten, 50% and 85%, was missed. For the 270 with a ligand that we class, like this one, as binding by one donor, the mean error was +6.9, with a standard deviation of 5.1. For the 3 with this ion, the mean error was +9.9. For the 23 with this ligand, the mean error was +3.0, with a standard deviation of 1.5. Too few have this case's charges to give an error for those.", "log₁₀ K of binding": {"ωB97M-V": 2.1, "PBE0-D3(BJ)": 3.3, "r²SCAN-D4": 2.3, "LC-ωPBE-D3(BJ)": 3.4, "CCSD(T)": 2.8}, "agreement": "The 5 methods agree in sign, and span 1.3, or 62% of ωB97M-V's value. They share the structures and the model of the water, whose errors aren't in that spread.", "in_another_continuum": {"ωB97M-V in C-PCM": 1.0}}], "free_energy's_parts_kJ_per_mol": {"ωB97M-V energy in a vacuum": 63.9, "ωB97M-V SMD solvation": -68.5, "B3LYP-D4 nuclear motion, with spin and symmetry": -7.2, "total with no outer waters": -11.9, "ωB97M-V change to the model with outer waters": 14.2, "total with 12 outer waters": 2.3}, "species": [{"species": "[Bi(NH₃)₄(H₂O)₄]³⁺", "spin": "singlet", "coordination_number": 8, "shape": "distorted dodecahedral", "bonds_to_the_centre": [{"donor": "NH₃", "B3LYP-D4_lengths_Å": [2.407, 2.429, 2.524, 2.524], "ωB97M-V_bond_orders": [0.46, 0.43, 0.35, 0.35]}, {"donor": "H₂O", "B3LYP-D4_lengths_Å": [2.637, 2.718, 2.778, 2.973], "ωB97M-V_bond_orders": [0.17, 0.14, 0.12, 0.07]}], "ωB97M-V_charges_e": {"Bi": 1.67, "NH₃, on average": 0.25, "H₂O, on average": 0.08}, "most_positive_proton": {"on": "O", "ωB97M-V_charge_e": 0.429, "B3LYP-D4_bond_length_Å": 0.972}, "ωB97M-V_levels_eV": {"highest filled": -10.365, "lowest empty": 0.426}, "ωB97M-V_dipole_D": 6.47, "ωB97M-V_SMD_solvation_energy_kJ_per_mol": -1713.7, "CCSD_T1_diagnostic": 0.0107, "B3LYP-D4_zero_point_energy_kJ_per_mol": 646.9, "symmetry_number": 0.5, "searched": {"relaxations by the learned potential": 440, "constitutions ranked by DFT": 21, "forms that DFT began to relax": 13}, "other_forms": [{"form": "[Bi(NH₃)₄(H₂O)₃]³⁺", "spin": "singlet", "shape": "pentagonal bipyramidal", "donors": {"NH₃": 4, "H₂O": 3}, "free_energy_above_it_with_no_outer_waters_kJ_per_mol": {"ωB97M-V": -3.0, "PBE0-D3(BJ)": -3.5, "r²SCAN-D4": -0.3, "LC-ωPBE-D3(BJ)": -6.3}}, {"form": "[Bi(NH₃)₄(H₂O)]³⁺", "spin": "singlet", "shape": "square pyramidal", "donors": {"NH₃": 4, "H₂O": 1}, "free_energy_above_it_with_no_outer_waters_kJ_per_mol": {"ωB97M-V": -4.3, "PBE0-D3(BJ)": -6.2, "r²SCAN-D4": 0.9, "LC-ωPBE-D3(BJ)": -13.1}}, {"form": "[Bi(NH₃)₄]³⁺", "spin": "singlet", "shape": "seesaw", "donors": {"NH₃": 4}, "free_energy_above_it_with_no_outer_waters_kJ_per_mol": {"ωB97M-V": 5.5, "PBE0-D3(BJ)": 4.2, "r²SCAN-D4": 13.6, "LC-ωPBE-D3(BJ)": -5.4}}], "forms_compared_with_outer_waters": {"about": "Each is from its own search, and as DFT left it. Their free energies are by ωB97M-V and the learned potential's vibrations, and are unsure by about 10 kJ/mol. ", "forms": [{"form": "[Bi(NH₃)₄(H₂O)₄]³⁺", "spin": "singlet", "shape": "dodecahedral", "donors": {"NH₃": 4, "H₂O": 4}, "free_energy_kJ_per_mol": 0}, {"form": "[Bi(NH₃)₄(H₂O)₂]³⁺", "spin": "singlet", "shape": "octahedral", "donors": {"NH₃": 4, "H₂O": 2}, "free_energy_kJ_per_mol": 16}]}, "its_clusters_with_outer_waters": [{"hydrogen_bonds_given_to_the_outer_waters": 13, "hydrogen_bonds_taken_from_them": 3, "ωB97M-V_charge_on_them_e": 0.43, "B3LYP-D4_bonds_to_the_centre_Å": {"NH₃": [2.39, 2.393, 2.485, 2.535], "H₂O": [2.692, 2.862, 2.891, 2.908]}, "ωB97M-V_chemical_potential_less_that_with_no_outer_waters_kJ_per_mol": -11.5}]}, {"species": "NH₃", "spin": "singlet", "most_positive_proton": {"on": "N", "ωB97M-V_charge_e": 0.304, "B3LYP-D4_bond_length_Å": 1.023}, "ωB97M-V_most_negative_donor's_charge_e": -0.91, "ωB97M-V_levels_eV": {"highest filled": -10.225, "lowest empty": 1.528}, "ωB97M-V_dipole_D": 2.06, "ωB97M-V_SMD_solvation_energy_kJ_per_mol": -13.8, "CCSD_T1_diagnostic": 0.0081, "B3LYP-D4_zero_point_energy_kJ_per_mol": 88.7, "symmetry_number": 3, "searched": {"relaxations by the learned potential": 88, "constitutions ranked by DFT": 1, "forms that DFT began to relax": 1}, "its_clusters_with_outer_waters": [{"hydrogen_bonds_given_to_the_outer_waters": 0, "hydrogen_bonds_taken_from_them": 1, "ωB97M-V_charge_on_them_e": -0.11, "ωB97M-V_chemical_potential_less_that_with_no_outer_waters_kJ_per_mol": 13.4}, {"hydrogen_bonds_given_to_the_outer_waters": 0, "hydrogen_bonds_taken_from_them": 1, "ωB97M-V_charge_on_them_e": -0.12, "ωB97M-V_chemical_potential_less_that_with_no_outer_waters_kJ_per_mol": 7.4}, {"hydrogen_bonds_given_to_the_outer_waters": 1, "hydrogen_bonds_taken_from_them": 1, "ωB97M-V_charge_on_them_e": -0.1, "ωB97M-V_chemical_potential_less_that_with_no_outer_waters_kJ_per_mol": 12.0}]}, {"species": "[Bi(NH₃)₅(H₂O)₂]³⁺", "spin": "singlet", "coordination_number": 7, "shape": "distorted pentagonal bipyramidal", "opposite_each_other": ["NH₃ and NH₃", "NH₃ and NH₃"], "bonds_to_the_centre": [{"donor": "NH₃", "B3LYP-D4_lengths_Å": [2.399, 2.483, 2.498, 2.532, 2.546], "ωB97M-V_bond_orders": [0.46, 0.4, 0.37, 0.34, 0.33]}, {"donor": "H₂O", "B3LYP-D4_lengths_Å": [2.813, 2.868], "ωB97M-V_bond_orders": [0.11, 0.09]}], "ωB97M-V_charges_e": {"Bi": 1.65, "NH₃, on average": 0.24, "H₂O, on average": 0.06}, "most_positive_proton": {"on": "O", "ωB97M-V_charge_e": 0.424, "B3LYP-D4_bond_length_Å": 0.97}, "ωB97M-V_levels_eV": {"highest filled": -10.17, "lowest empty": 0.432}, "ωB97M-V_dipole_D": 8.57, "ωB97M-V_SMD_solvation_energy_kJ_per_mol": -1734.4, "CCSD_T1_diagnostic": 0.0107, "B3LYP-D4_zero_point_energy_kJ_per_mol": 621.3, "symmetry_number": 2, "searched": {"relaxations by the learned potential": 440, "constitutions ranked by DFT": 15, "forms that DFT began to relax": 11}, "other_forms": [{"form": "[Bi(NH₃)₅(H₂O)]³⁺", "spin": "singlet", "shape": "octahedral", "donors": {"NH₃": 5, "H₂O": 1}, "free_energy_above_it_with_no_outer_waters_kJ_per_mol": {"ωB97M-V": -5.7, "PBE0-D3(BJ)": -6.3, "r²SCAN-D4": -3.7, "LC-ωPBE-D3(BJ)": -8.5}}, {"form": "[Bi(NH₃)₅]³⁺", "spin": "singlet", "shape": "square pyramidal", "donors": {"NH₃": 5}, "free_energy_above_it_with_no_outer_waters_kJ_per_mol": {"ωB97M-V": -8.7, "PBE0-D3(BJ)": -9.6, "r²SCAN-D4": -5.9, "LC-ωPBE-D3(BJ)": -13.8}}], "B3LYP-D4_harmonic_wavenumbers_cm⁻¹": "27 55 59 64 65 79 82 88 94 96 107 113 122 131 135 158 176 184 199 233 247 256 277 304 313 319 334 362 508 522 527 542 553 563 569 578 601 690 698 1166 1169 1181 1185 1264 1567 1572 1574 1575 1576 1578 1578 1580 1581 1582 1583 1594 3440 3443 3443 3444 3446 3553 3556 3563 3564 3564 3566 3567 3567 3568 3568 3669 3761 3816 3841", "B3LYP-D4_atoms_Å": "Bi 0.000 0.000 0.000; N -0.227 1.159 2.201; H 0.428 0.834 2.918; H -1.173 1.059 2.581; H -0.060 2.159 2.061; N 0.337 -1.811 1.537; H 1.328 -1.958 1.755; H -0.146 -1.653 2.427; H -0.021 -2.691 1.153; N -2.270 -0.950 0.332; H -2.559 -0.939 1.315; H -2.951 -0.399 -0.196; H -2.333 -1.918 0.002; N 0.766 -1.904 -1.484; H 1.534 -2.457 -1.095; H -0.003 -2.547 -1.691; H 1.087 -1.519 -2.376; N 2.478 0.264 0.522; H 2.811 1.149 0.129; H 2.684 0.282 1.525; H 3.044 -0.482 0.108; O -1.652 2.244 -0.384; O -1.427 0.344 -2.464; H -1.921 1.886 -1.251; H -2.466 2.266 0.144; H -2.033 -0.370 -2.720; H -0.862 0.481 -3.242", "forms_compared_with_outer_waters": {"about": "Each is from its own search, and as DFT left it. Their free energies are by ωB97M-V and the learned potential's vibrations, and are unsure by about 10 kJ/mol. ", "forms": [{"form": "[Bi(NH₃)₅(H₂O)₃]³⁺", "spin": "singlet", "shape": "square antiprismatic", "donors": {"NH₃": 5, "H₂O": 3}, "free_energy_kJ_per_mol": 0}, {"form": "[Bi(NH₃)₅(H₂O)]³⁺", "spin": "singlet", "shape": "pentagonal pyramidal", "donors": {"NH₃": 5, "H₂O": 1}, "free_energy_kJ_per_mol": 23}, {"form": "[Bi(NH₃)₅(H₂O)₂]³⁺", "spin": "singlet", "shape": "capped trigonal prismatic", "donors": {"NH₃": 5, "H₂O": 2}, "free_energy_kJ_per_mol": 26}]}, "its_clusters_with_outer_waters": [{"its_form_in_this_cluster": {"form": "[Bi(NH₃)₅(H₂O)₃]³⁺", "spin": "singlet", "shape": "square antiprismatic", "donors": {"NH₃": 5, "H₂O": 3}}, "hydrogen_bonds_given_to_the_outer_waters": 11, "hydrogen_bonds_taken_from_them": 3, "ωB97M-V_charge_on_them_e": 0.33, "B3LYP-D4_bonds_to_the_centre_Å": {"NH₃": [2.422, 2.493, 2.501, 2.57, 2.581], "H₂O": [2.773, 2.795, 2.83]}, "ωB97M-V_chemical_potential_less_that_with_no_outer_waters_kJ_per_mol": -4.5}], "the_first_cluster's_B3LYP-D4_atoms_Å": "Bi 0.000 0.000 0.000; N -0.272 1.468 1.997; H -0.318 0.951 2.884; H -1.127 2.021 1.916; H 0.508 2.129 2.039; N -0.077 -1.684 1.739; H 0.844 -2.103 1.891; H -0.398 -1.313 2.648; H -0.709 -2.441 1.465; N -2.495 -0.319 0.527; H -2.723 -0.227 1.519; H -3.034 0.385 0.019; H -2.829 -1.234 0.215; N 1.126 -2.122 -0.944; H 1.866 -2.506 -0.352; H 0.436 -2.862 -1.088; H 1.543 -1.917 -1.853; N 2.318 0.250 0.906; H 2.485 1.256 1.033; H 2.481 -0.209 1.805; H 3.007 -0.103 0.234; O -1.174 2.438 -0.828; O -1.323 -0.777 -2.310; H -1.864 2.171 -1.478; H -1.629 2.993 -0.145; H -1.919 -1.560 -2.212; H -0.678 -0.957 -3.028; O 1.611 0.876 -2.109; H 2.531 0.556 -1.945; H 1.617 1.854 -2.008; O -5.050 -0.496 -1.988; H -4.404 0.226 -2.168; H -5.470 -0.258 -1.148; O 2.093 3.368 1.148; H 1.861 3.471 0.192; H 2.961 3.786 1.249; O -2.212 4.096 1.070; H -1.406 4.423 1.545; H -2.788 3.733 1.759; O 0.815 -0.766 -4.083; H 0.647 -0.363 -4.948; H 1.098 -0.025 -3.487; O 1.314 -1.047 6.116; H 2.068 -0.437 6.085; H 1.702 -1.920 5.945; O 3.290 -2.015 -3.806; H 2.391 -1.660 -4.002; H 3.156 -2.957 -3.619; O -3.272 -2.590 -1.761; H -3.509 -3.297 -2.380; H -3.989 -1.914 -1.845; O 3.970 -0.435 -1.661; H 3.815 -1.059 -2.414; H 4.815 -0.002 -1.854; O -2.988 1.293 -2.562; H -2.348 0.530 -2.605; H -3.041 1.649 -3.461; O -0.668 -0.382 4.312; H 0.025 -0.620 4.974; H -1.506 -0.391 4.797; O 1.201 3.481 -1.435; H 1.192 4.285 -1.977; H 0.251 3.219 -1.294; O 0.109 5.006 2.209; H 0.139 4.940 3.175; H 0.848 4.435 1.889"}], "run_times": ["a search by a learned potential (OrbMol-v2, with a cheap continuum), with single points by B3LYP-D4 in C-PCM water in PySCF, 2 runs (32 to 33 atoms): 197 to 532 s each on 16 vCPUs (AMD EPYC, Intel Xeon).", "relaxation of the likeliest forms by B3LYP-D4 in C-PCM water, in PySCF, 4 runs (29 to 33 atoms): 140 to 1,192 s each on 8 vCPUs (AMD EPYC, Intel Xeon).", "a search by a learned potential (OrbMol-v2, with a cheap continuum), with single points and forces by B3LYP-D4 in C-PCM water in PySCF, 2 runs (32 to 33 atoms): 503 to 505 s each on 16 vCPUs (AMD EPYC).", "a search by a learned potential (OrbMol-v2, with a cheap continuum), with single points by B3LYP-D4 in C-PCM water in PySCF, 2 runs (3 to 4 atoms): 18 to 19 s each on 8 vCPUs (AMD EPYC, Intel Xeon).", "relaxation of the likeliest forms by B3LYP-D4 in C-PCM water, in PySCF, 2 runs (3 to 4 atoms): 17 to 23 s each on 4 vCPUs (AMD EPYC).", "vibrations by B3LYP-D4 in C-PCM water, in PySCF, 2 runs (3 to 4 atoms): 5 to 7 s each on 4 vCPUs (AMD EPYC).", "def2-TZVPD single points in PySCF, in four functionals in SMD water, and in ωB97M-V also in C-PCM and a vacuum, 10 runs (3 to 29 atoms): 11 to 855 s each on 4 vCPUs (AMD EPYC, Intel Xeon).", "vibrations by B3LYP-D4 in C-PCM water, in PySCF, 7 runs (17 to 29 atoms): 184 to 1,053 s each on 16 vCPUs (AMD EPYC).", "a search of outer waters by a learned potential (OrbMol-v2, with a cheap continuum), 8 runs (40 to 66 atoms): 514 to 1,858 s each on 32 vCPUs (AMD EPYC, Intel Xeon).", "relaxation with outer waters by B3LYP-D4 in C-PCM water, in PySCF, 8 runs (40 to 66 atoms): 252 to 1,335 s each on 16 vCPUs (AMD EPYC, Intel Xeon).", "def2-TZVPD single points in PySCF, in three functionals in SMD water, 4 runs (62 to 66 atoms): 804 to 938 s each on 32 vCPUs (AMD EPYC, Intel Xeon).", "vibrations with outer waters by B3LYP-D4 in C-PCM water, in PySCF, 9 runs (40 to 66 atoms): 763 to 3,084 s each on 32 vCPUs (AMD EPYC, Intel Xeon).", "def2-TZVPD single points in PySCF, in three functionals in SMD water, 3 runs (40 atoms): 663 to 699 s each on 8 vCPUs (AMD EPYC).", "a search for forms with more bound waters by a learned potential (OrbMol-v2, with a cheap continuum), with single points by B3LYP-D4 in C-PCM water in PySCF (30 atoms): 72 s on 8 vCPUs (AMD EPYC).", "def2-TZVPD single points in PySCF, in three functionals in SMD water (60 atoms): 1,063 s on 16 vCPUs (AMD EPYC)."]}